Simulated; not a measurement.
{"formula": "Fe6CoSi", "space_group": "P4/mmm", "property": "surface energy and work function", "of": {"face": "(1 0 1)", "terminations": ["2 Fe, with 2 Fe at 0.82 Å and CoSi at 1.64 Å beneath it as cut", "2 Fe, with CoSi at 0.82 Å beneath it as cut"]}, "method": {"name": "r²SCAN on a slab", "program": "dft", "known_error": "In our r²SCAN tests on four faces of Fe and Ni, work functions were 0.25 to 1.0 eV too low, and Fe's mean surface energy matched measurement; other magnets' are untested."}, "notes": ["The slab was started in the crystal's magnetic order, and no other was tried at the face.", "The surface stress is rough: in our test on one face of a metal, it went from 0.8 to 1.9 N/m with the mesh and the thickness.", "The moments are sizes, for each element's outermost atoms, however deep those lie. Each is within a sphere whose radius is about 0.4 of its atom's shortest bond, so a change in that bond at the face changes the value by that alone.", "The slab's two sides differ, so its energy and stress are their means, and any pair of numbers is in the order of the terminations.", "The slab is bare and stoichiometric. A learned potential (PET-OMat) chose its cut and starting positions, from which r²SCAN relaxed it, with its middle held. A reconstruction may have been missed, and no other thickness was tried.", "The remaining notes are on the crystal's structure and ground state.", "r²SCAN puts the magnetic metals Cr, Fe and Co too low in energy beside many of their compounds, so one that has been made can seem unstable, most of all where that element is among its competing phases.", "r²SCAN can give a metal moments that are too large, or that the real one lacks, and can choose the wrong order."], "structure": {"cell": {"a": 3.972, "c": 5.785}, "sites": [["Fe", "1a", 0, 0, 0], ["Fe", "1d", 0.5, 0.5, 0.5], ["Fe", "4i", 0, 0.5, 0.2549], ["Co", "1b", 0, 0, 0.5], ["Si", "1c", 0.5, 0.5, 0]], "relaxed_in": "r²SCAN", "starting_structure": "a calculated one from the Open Quantum Materials Database", "slab": {"atoms": 32, "thickness_A": 13.1, "surface_cell": {"a": 3.97, "b": 7.02, "gamma": 90.0}}}, "values": {"mean_surface_energy_J_per_m2": 2.61, "work_function_eV": [3.73, 3.85], "mean_tensile_surface_stress_averaged_over_directions_N_per_m": 1.5, "outer_atoms_move_out_from_slab_middle_A": [{"Fe": -0.1}, {"Fe": -0.12}], "moment_within_spheres_of_topmost_atoms_μB": [{"Fe": 2.92, "Co": 2.02}, {"Fe": 3.03, "Co": 1.97}], "their_moment_within_spheres_in_the_crystal_μB": [{"Fe": 2.62, "Co": 2.02}, {"Fe": 2.65, "Co": 2.02}]}, "ground_state": {"method": "r²SCAN", "program": "dft", "energy_above_hull_meV_per_atom": 29, "magnetic_order": "ferromagnetic"}, "notes_on_the_results": {"notes": ["The cut breaks 46.6 Fe–Fe (2.44 to 2.84 Å), 17.9 Fe–Co (2.44 to 2.89 Å) and 17.9 Fe–Si (2.47 to 2.89 Å) bonds per nm², for the two new faces together.", "Another cut of this face gives 2.58 J/m², as the mean of its two sides.", "Another cut of this face gives 2.61 J/m²."]}, "run_times": {"this_property": ["The learned potential PET-OMat, first guess at the structure, which DFT may not use (8 atoms): 7 s on 4 vCPUs (Intel Xeon).", "The learned potential PET-OMat, screening and relaxations of candidate slabs, 4 runs (at most 96 atoms): from 24 s (1 face) to 3.4 min (13 faces) on 16 vCPUs, summing to 5.1 min.", "r²SCAN relaxation in a fixed cell (24 atoms, 70 k-points, spin-polarised, cell with vacuum, 4 steps): 7.2 min on 4 vCPUs (Intel Xeon Platinum 8488C).", "r²SCAN relaxation in a fixed cell, 4 runs (spin-polarised, cell with vacuum): from 36 s (16 atoms, 100 k-points, 4 steps) to 6.8 min (64 atoms, 30 k-points, 5 steps) on 16 vCPUs, summing to 15 min.", "r²SCAN single point (24 atoms, 140 k-points, spin-polarised, cell with vacuum): 6 s on one H100 GPU.", "r²SCAN single point, 6 runs (spin-polarised): from 46 s (16 atoms, 196 k-points, cell with vacuum) to 7.6 min (64 atoms, 56 k-points, cell with vacuum) on 16 vCPUs, summing to 18 min.", "r²SCAN single point, 2 runs (8 atoms, spin-polarised): 36 s (2,352 k-points) and 2.0 min (2,380 k-points) on 4 vCPUs.", "Together these used 11 vCPU-hours and 6 s of an H100.", "These runs were for 5 cuts of its faces together."]}}